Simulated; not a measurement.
{"formula": "KAuBr4", "space_group": "P2_1/c", "property": "spin–orbit splittings at the band edges", "method": {"name": "r²SCAN with spin–orbit coupling", "program": "dft", "known_error": "In our tests on 11 semiconductors with no atom heavier than tellurium, r²SCAN's split-off energies were typically 5% under the measured ones (in Carrier and Wei, arXiv:cond-mat/0403409), while its gaps are usually too narrow, and its spin splittings have had only one test against measurement (Sakano et al., arXiv:1205.3005)."}, "notes": ["The bands, and so the gap, were made self-consistent with spin–orbit coupling, with no atom moved.", "The crystal has an inversion, which with time reversal keeps every level twofold, so no band's spins are split."], "caution": "The crystal's structure or ground state is in some doubt; see the notes after the results.", "structure": {"cell": {"a": 8.97, "b": 6.611, "c": 12.769, "beta": 97.94}, "sites": [["K", "4e", 0.204, 0.0581, 0.6805], ["Au", "2a", 0, 0, 0], ["Au", "2b", 0.5, 0, 0], ["Br", "4e", 0.0973, 0.5561, 0.6871], ["Br", "4e", 0.1417, 0.7037, 0.9542], ["Br", "4e", 0.328, 0.2337, 0.4242], ["Br", "4e", 0.4925, 0.6591, 0.3261]], "relaxed_in": "r²SCAN+rVV10", "starting_structure": "a measured one from the Crystallography Open Database"}, "values": {"r²SCAN_gap_without_the_coupling_eV": 0.97, "r²SCAN_gap_with_the_coupling_eV": 0.94, "valence_top_at": "Γ", "conduction_bottom_at": "Γ", "valence_spin_splitting_meV": 0, "valence_spin_splitting_coefficient_α_eV_Å": 0, "conduction_spin_splitting_meV": 0, "conduction_spin_splitting_coefficient_α_eV_Å": 0}, "ground_state": {"method": "r²SCAN+rVV10", "program": "dft", "energy_above_hull_meV_per_atom": 0, "magnetic_order": "none"}, "notes_on_the_results": {"notes": ["Without the coupling, neither edge is a threefold level that lies clear of the other bands, so no split-off energy is given.", "The remaining notes are on the crystal's structure and ground state.", "In our tests on compounds of Rh, Ir, Pd, Pt or Au with oxygen or a halogen, so narrow a gap in r²SCAN+rVV10 was typically 45 to 65% narrower than HSE06's, which may itself be too wide."]}, "run_times": {"this_property": ["r²SCAN single point (24 atoms, 18 k-points): 17 s on 4 vCPUs (AMD EPYC).", "r²SCAN single point (24 atoms, 60 k-points): 14 s on 16 vCPUs (AMD EPYC).", "r²SCAN single point with band energies, 2 runs (24 atoms, 36 k-points): 10 s (bands at 21 k-points) and 25 s (bands at 82 k-points) on 16 vCPUs (AMD EPYC).", "r²SCAN+SOC single point with band energies (24 atoms, 24 k-points, with a search for the band edges over many further k-points): 41 s on 16 vCPUs (AMD EPYC).", "Together these used 25 vCPU-minutes."]}}